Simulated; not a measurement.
{"formula": "RbLiPbCl4", "space_group": "P2_1/m", "property": "electric field gradients and quadrupole couplings", "method": {"name": "r²SCAN+rVV10", "program": "dft", "known_error": "In our tests on 74 crystals, 83 quadrupole couplings of various elements lay typically 10% from the measured ones, and within 25% four times in five, though small ones can be far off."}, "notes": ["The gradients are for atoms at rest. Vzz is the tensor's principal value of largest size. A coupling is the size of eQVzz/h, for the isotope's tabulated quadrupole moment Q (Stone, IAEA, INDC(NDS)-0833, 2021). A site's number counts its element's sites in the structure's order.", "Spin–orbit coupling is left out, which can move the gradients at and beside Pb. In our tests it moved some heavy elements' by next to nothing, and Bi's in Bi₂Se₃ by over half.", "We haven't compared a gradient at Pb with measurement, so the known error doesn't cover it.", "The remaining notes are on the crystal's structure and ground state.", "Without spin–orbit coupling, the gap in r²SCAN+rVV10 of a halide of Tl or Pb is typically about 10% too narrow.", "With spin–orbit coupling a gap in r²SCAN+rVV10 is usually too narrow, so it needn't be nearer the real one than the gap without."], "values": {"sites": {"Rb": {"Vzz_1e21_V_per_m2": -2.75, "asymmetry": 0.18, "isotope": "87Rb", "quadrupole_coupling_size_MHz": 8.88, "highest_NQR_line_MHz": 4.46}, "Li": {"Vzz_1e21_V_per_m2": -0.029, "asymmetry": 0.25, "isotope": "7Li", "quadrupole_coupling_size_MHz": 0.028, "highest_NQR_line_MHz": 0.014}, "Pb": {"Vzz_1e21_V_per_m2": 15.3, "asymmetry": 0.43}, "Cl1": {"Vzz_1e21_V_per_m2": 3.8, "asymmetry": 0.48, "Vzz_axis": "at 83° to its shortest bond (to Li)", "isotope": "35Cl", "quadrupole_coupling_size_MHz": 7.5, "highest_NQR_line_MHz": 3.89}, "Cl2": {"Vzz_1e21_V_per_m2": 2.96, "asymmetry": 0.13, "Vzz_axis": "at 86° to its shortest bond (to Li)", "isotope": "35Cl", "quadrupole_coupling_size_MHz": 5.84, "highest_NQR_line_MHz": 2.93}, "Cl3": {"Vzz_1e21_V_per_m2": -4.33, "asymmetry": 0.24, "Vzz_axis": "towards a neighbouring Li", "isotope": "35Cl", "quadrupole_coupling_size_MHz": 8.56, "highest_NQR_line_MHz": 4.32}}}, "structure": {"cell": {"a": 6.638, "b": 6.803, "c": 8.874, "beta": 109.5}, "sites": [["Rb", "2e", 0.2357, 0.25, 0.4353], ["Li", "2e", 0.7185, 0.25, 0.8116], ["Pb", "2e", 0.2724, 0.25, 0.9461], ["Cl", "2e", 0.9186, 0.25, 0.6472], ["Cl", "2e", 0.9268, 0.25, 0.0752], ["Cl", "4f", 0.48, 0.5052, 0.7736]], "relaxed_in": "r²SCAN+rVV10", "starting_structure": "a calculated one from the Alexandria database"}, "ground_state": {"method": "r²SCAN+rVV10", "program": "dft", "energy_above_hull_meV_per_atom": 37, "magnetic_order": "none"}, "notes_on_the_results": {"notes": ["By Löwdin's projections, Cl1's p orbital along the axis of Vzz holds 1.82 electrons, and the two across it 1.93 each on average; Cl2's p orbital along the axis of Vzz holds 1.81 electrons, and the two across it 1.91 each on average; Cl3's p orbital along the axis of Vzz holds 1.93 electrons, and the two across it 1.84 each on average. These counts move charge from anions to cations, so they compare only between sites with like neighbours, and to about 0.03 electron. In our tests an imbalance of under 0.2 electron followed the gradient poorly."]}, "run_times": {"this_property": ["r²SCAN+rVV10 single point with electric field gradients (14 atoms, 96 k-points): 9 s on 16 vCPUs (Intel Xeon).", "r²SCAN+rVV10 single point (14 atoms, 96 k-points): 11 s on 16 vCPUs (Intel Xeon).", "Together these used 5.3 vCPU-minutes."]}}